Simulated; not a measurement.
{"formula": "BaNi4Sb2", "space_group": "R-3m", "property": "relaxed structure and formation energy", "method": {"name": "r²SCAN", "program": "dft", "known_error": "On compounds other than oxides and halides in our tests, it missed measured formation enthalpies by 0.06 eV per atom and volumes by 1.6% on average. Its competing phases and elements may have used any of our builds. Put on one zero, their energies agreed within 0.13 meV per atom in nine of ten, but about one magnetic run in fifty ended in another state."}, "notes": ["The values with spin–orbit coupling rest on a further run, with no atom moved. All the others leave it out.", "The hull is built from a list of measured and predicted phases of these elements, in the same method. Most of those were relaxed by a learned potential and then loosely by DFT, which in a few left the potential's cell as it was.", "In our tests the cohesive energies of 22 transition metals missed by 0.4 eV per atom on average, and a compound carries its elements' errors in proportion.", "The states at the Fermi level are averaged over about 0.1 eV.", "A label such as Ni1 counts that element's sites, in the structure's order.", "The formation energy is relative to bcc Ba, ferromagnetic fcc Ni and rhombohedral Sb.", "Our list of phases has no other structure of this formula, so none was compared."], "structure": {"cell": {"a": 4.166, "c": 26.471}, "sites": [["Ba", "3a", 0, 0, 0], ["Ni", "6c", 0, 0, 0.1456], ["Ni", "6c", 0, 0, 0.4544], ["Sb", "6c", 0, 0, 0.2401]], "relaxed_in": "r²SCAN", "before_relaxation": {"source": "a guess, made by putting other elements into a known structure and scaling its cell", "space_group": "R-3m", "cell": {"a": 4.313, "c": 25.323}, "sites": [["Ba", "3a", 0, 0, 0], ["Ni", "6c", 0, 0, 0.145], ["Ni", "6c", 0, 0, 0.4456], ["Sb", "6c", 0, 0, 0.2446]]}}, "values": {"formation_energy_eV_per_atom": -0.376, "energy_above_hull_meV_per_atom": 53, "cohesive_energy_eV_per_atom": 4.05, "band_gap_eV": 0.0, "states_at_fermi_level_per_eV_per_atom": 0.5, "unenhanced_sommerfeld_coefficient_mJ_per_K2_per_mol_of_atoms": 1.19, "density_g_per_cm3": 7.71, "volume_Å3_per_atom": 18.94, "magnetic_order": "none", "formation_energy_with_spin_orbit_eV_per_atom": -0.374, "band_gap_with_spin_orbit_eV": 0.0, "states_at_fermi_level_with_spin_orbit_per_eV_per_atom": 0.51, "dimensions_of_bonding": 3, "is_polar": false, "nearest_neighbours_Å": {"Ni–Ni": 2.41, "Ni–Sb": 2.5, "Ba–Sb": 3.45}, "neighbours": {"Ba": "6 Sb at 3.45 Å, 8 Ni (2 at 3.86 and 6 at 4.01 Å) and 6 Ba at 4.17 Å", "Ni1": "6 Ni (3 at 2.49 and 3 at 2.65 Å) and 4 Sb (1 at 2.50 and 3 at 2.78 Å)", "Ni2": "4 Ni (1 at 2.41 and 3 at 2.49 Å) and 3 Sb at 2.52 Å", "Sb": "7 Ni (1 at 2.50, 3 at 2.52 and 3 at 2.78 Å) and 3 Ba at 3.45 Å"}, "lowest_mixture_of_other_formulas": [{"formula": "BaNi2Sb2", "space_group": "C2/m", "share_of_atoms": 0.714, "formation_energy_eV_per_atom": -0.601, "structure_is_by_analogy": true}, {"formula": "Ni", "share_of_atoms": 0.286}], "energy_above_that_mixture_meV_per_atom": 53}, "notes_on_the_results": {"notes": ["DFT reaches this structure both by itself and after a learned potential has taken the relaxation's first steps. No distortion of lower symmetry was looked for, except any that an order of spins or orbitals brings, so the crystal may be unstable against one.", "No lower state came from starting with parallel or opposed spins."]}, "run_times": {"relaxation_and_ground_state": ["The learned potential PET-OMat, first guess at the structure, which DFT may not use (7 atoms): 11 s on 4 vCPUs (AMD EPYC).", "r²SCAN single point, 12 runs: from 8 s (7 atoms, 338 k-points, light settings) to 24 s (14 atoms, 169 k-points, spin-polarised, light settings) on 4 vCPUs, summing to 3.0 min.", "r²SCAN relaxation (7 atoms, 392 k-points, 5 steps): 6 s on 16 vCPUs (AMD EPYC).", "r²SCAN relaxation, 2 runs (7 atoms, 128 k-points, spin-polarised, 6 steps): 20 to 21 s each on 4 vCPUs.", "r²SCAN single point with band energies (7 atoms, 392 k-points, bands at 208 k-points): 10 s on 16 vCPUs (AMD EPYC).", "r²SCAN single point with density of states (7 atoms, 196 k-points, 1,568-point k-mesh for the density of states): 18 s on 4 vCPUs (AMD EPYC).", "r²SCAN+SOC single point with density of states (7 atoms, 196 k-points, 1,568-point k-mesh for the density of states): 27 s on 16 vCPUs (AMD EPYC).", "Together these used 28 vCPU-minutes."]}}